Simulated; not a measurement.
{"property": "migration barrier of a dopant or an impurity", "host": "TaC", "host_structure": "rock-salt", "guest": "In", "defect": "In on a site of Ta, paired with a vacancy of Ta", "definition": "The highest point of the lowest path that was found on which the guest can travel without end in at least one direction, counted from the defect's lowest form (a form is a relaxed local minimum). As for diffusion in equilibrium, the path needn't pass through that form, though a guest that starts there has to get out of it first. Only paths on which the vacancy stays within 4.5 Å of the guest's site count, so the path has any way that the vacancy needs round the guest as well as their exchange. At most one host atom may be on a site of another element, and it has to stay near the guest. It leaves out the energy to form the vacancy.", "method": "Plane-wave PAW DFT in our DFT code, on the host's r²SCAN lattice, with the supercell fixed and all atoms free. Forms were relaxed from many starts and joined by climbing-image elastic bands, in r²SCAN at 420 eV, in 128 sites with 2×2×2 k-points. In all it took 47 relaxations and 53 bands in r²SCAN. r²SCAN's barrier is from single points on the deciding structures, at 520 eV with 4×4×4 k-points. It has no spin polarisation. There is no zero-point, thermal, spin–orbit or added dispersion term.", "known_errors": "r²SCAN missed 10 measured activation energies of solutes in Cu and Al by 0.23 eV on average (at worst 0.56 too low). No other host was checked. The search can miss a lower form or path. A second one, with other random starts and twice the effort, moved 3 of 97 barriers by over 0.1 eV. VASP, on the same structures, came within 0.02 eV of 18 r²SCAN barriers of closed-shell defects in hosts with a gap, on average, and 0.11 at worst.", "migration_barrier_eV": {"r2SCAN": 5.28}, "r2SCAN_barrier_is_for_travel": "in all three dimensions", "highest_hop_in_which_the_guest_moves": {"top_over_the_lowest_form_eV": {"r2SCAN": 1.61}, "top_over_its_own_lower_end_in_r2SCAN_as_relaxed_eV": 1.51}, "directions": {"about": "These are r²SCAN's as relaxed, and those by extent count from form A. Directions and planes are in the conventional cell, and stand for their equivalents, which together may span more dimensions than one path does. All but the lowest had a lighter search, and so are upper bounds.", "r2SCAN_barriers_by_extent_of_travel_eV": {"in all three dimensions": 5.13}}, "path": {"about": "Structures and energies here are r²SCAN's as relaxed, before the final single points, and energies count from form A. A letter stands for all of a form's copies by symmetry, and a hop may be taken either way. Up to five of the lowest forms are listed, with those on the path. Other atoms than those named may lie well off their sites.", "forms": {"A": {"r2SCAN_energy_eV": 0.0, "is": "In on a site of Ta, with a site of Ta empty 4.5 Å from its own. Nearest to the guest are 6 C at 2.27 to 2.31 Å."}, "B": {"r2SCAN_energy_eV": 0.07, "is": "In on a site of Ta, with a site of Ta empty 3.2 Å from its own. Nearest to the guest are 6 C at 2.23 to 2.41 Å."}, "C": {"r2SCAN_energy_eV": 1.57, "is": "In 0.7 Å from a site of Ta, with a site of Ta empty 3.2 Å from its own. Nearest to the guest are 4 C at 2.24 to 2.53 Å."}, "D": {"r2SCAN_energy_eV": 1.72, "is": "In 0.4 Å from a site of Ta, with a site of Ta empty 4.5 Å from its own. Nearest to the guest are 4 C at 2.31 to 2.37 Å and 1 C at 2.65 Å."}, "E": {"r2SCAN_energy_eV": 1.75, "is": "In 0.6 Å from a site of Ta, with a site of C empty 2.2 Å from its own, and a host atom on another element's site. Nearest to the guest are 4 C at 2.25 to 2.46 Å."}}, "hops": [{"hop": 1, "between": ["B", "B"], "largest_moves": "Ta by 3.1 Å", "r2SCAN_energies_along_it_eV": [0.07, 0.63, 2.4, 4.35, 5.13, 4.37, 2.37, 0.58, 0.08], "is_the_highest": true}, {"hop": 2, "between": ["B", "B"], "largest_moves": "In by 2.8 Å", "r2SCAN_energies_along_it_eV": [0.07, 0.38, 1.27, 1.58, 1.37, 0.84, 0.36, 0.11]}], "a_sequence_of_hops_that_repeats": [1, 2], "at_the_highest_saddle": "Nearest to the guest are 6 C at 2.17 to 2.56 Å and 1 Ta at 2.62 Å.", "r2SCAN_top_of_the_lowest_path_found_that_passes_through_A_as_relaxed_eV": 5.38}, "r2SCAN_as_relaxed_by_sites_in_the_supercell_eV": {"128": 5.13}, "structures": {"about": "The cells are the host's r²SCAN ones. The atoms are those within 4.5 Å of the guest, in Å from it, as r²SCAN relaxed them. The saddle needn't lie beside the lowest form.", "space_group": "Fm-3m (225)", "conventional_cell_ang": [[4.462, 0.0, 0.0], [0.0, 4.462, 0.0], [0.0, 0.0, 4.462]], "supercell_ang": [[0.0, 8.924, 8.924], [8.924, 0.0, 8.924], [8.924, 8.924, 0.0]], "lowest_form": ["In 0.00 0.00 0.00", "C 0.00 0.00 2.27", "C 0.00 0.00 -2.31", "C 0.00 2.31 -0.02", "C 2.31 0.00 -0.02", "C -2.31 0.00 -0.02", "C 0.00 -2.31 -0.02", "Ta -2.18 -0.01 2.29", "Ta 0.00 2.17 2.30", "Ta 2.18 0.00 2.30", "Ta 0.00 -2.18 2.29", "Ta 2.24 2.24 -0.03", "Ta -2.24 -2.25 -0.01", "Ta -2.24 2.24 -0.02", "Ta 2.25 -2.25 -0.02", "Ta 0.00 2.23 -2.27", "Ta 2.23 0.00 -2.27", "Ta -2.23 0.00 -2.27", "Ta 0.00 -2.24 -2.27", "C 2.23 2.23 2.21", "C -2.23 2.23 2.22", "C 2.23 -2.23 2.22", "C -2.23 -2.23 2.22", "C 2.23 2.23 -2.25", "C -2.23 -2.24 -2.24", "C -2.24 2.23 -2.25", "C 2.23 -2.24 -2.25"], "highest_saddle": ["In 0.00 0.00 0.00", "C 0.15 -2.16 -0.13", "C -2.20 0.20 -0.13", "C 0.15 0.20 2.21", "C 0.27 0.31 -2.33", "C 2.35 0.30 -0.25", "C -0.09 2.56 0.10", "Ta 1.26 1.95 -1.21", "Ta -2.15 -2.10 -0.13", "Ta 0.15 -2.09 2.17", "Ta -2.12 0.19 2.14", "Ta 0.16 -2.04 -2.41", "Ta 2.43 -2.03 -0.14", "Ta -2.10 0.27 -2.38", "Ta 2.39 0.27 2.11", "Ta 0.18 2.46 2.16", "Ta -2.15 2.47 -0.17", "C -2.08 -2.04 2.09", "Ta 2.55 0.03 -2.53", "C -2.06 -2.02 -2.36", "C 2.37 -2.02 2.08", "C -2.10 2.44 2.12", "C 2.40 -2.07 -2.38", "C -2.13 2.43 -2.36", "C 2.38 2.43 2.14", "Ta 0.17 -4.29 -0.15", "Ta -4.37 0.20 -0.12", "Ta 0.14 0.20 4.39", "C 2.59 2.46 -2.58"]}, "warnings_in_any_run_including_those_set_aside": {"cutoff_below_recommended": "The cutoff of 420 eV is below the recommended 500 eV.", "neb_end_point": "The last end point has a residual force of 0.161 eV/Å, so the barrier from this end point is underestimated."}, "run_times": ["a stretch of the search, which is many r²SCAN relaxations and elastic bands, in our DFT code, 8 runs (127 atoms): 4,617 to 7,101 s each on 16 vCPUs (AMD EPYC, Intel Xeon).", "r²SCAN single point, at the higher cutoff and on the finer mesh, in our DFT code, 5 runs (127 atoms): 335 to 481 s each on 16 vCPUs (AMD EPYC)."]}